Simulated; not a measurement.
{"formula": "Sr2AgN", "space_group": "R3m", "property": "spin–orbit splittings at the band edges", "method": {"name": "r²SCAN with spin–orbit coupling", "program": "dft", "known_error": "In our tests on 11 semiconductors with no atom heavier than tellurium, r²SCAN's split-off energies were typically 5% under the measured ones (in Carrier and Wei, arXiv:cond-mat/0403409), while its gaps are usually too narrow, and its spin splittings have had only one test against measurement (Sakano et al., arXiv:1205.3005)."}, "notes": ["The bands, and so the gap, were made self-consistent with spin–orbit coupling, with no atom moved.", "Coordinates of k are in the reciprocal axes of the conventional cell."], "caution": "The crystal's structure or ground state is in some doubt; see the notes after the results.", "structure": {"cell": {"a": 3.831, "c": 22.981}, "sites": [["Sr", "3a", 0, 0, 0], ["Sr", "3a", 0, 0, 0.215], ["Ag", "3a", 0, 0, 0.441], ["N", "3a", 0, 0, 0.6069]], "relaxed_in": "r²SCAN+rVV10", "starting_structure": "a calculated one from the Alexandria database"}, "values": {"r²SCAN_gap_without_the_coupling_eV": 0.3, "r²SCAN_gap_with_the_coupling_eV": 0.28, "valence_top_at": "near k = (0.32, 0.35, 0.5)", "conduction_bottom_at": "zone-boundary point k = (0, 0, 1.5)", "valence_spin_splitting_meV": 29, "conduction_spin_splitting_meV": 0, "conduction_spin_splitting_coefficient_α_eV_Å": "under 0.05"}, "ground_state": {"method": "r²SCAN+rVV10", "program": "dft", "energy_above_hull_meV_per_atom": 64, "magnetic_order": "none"}, "notes_on_the_results": {"notes": ["Without the coupling, neither edge is a threefold level that lies clear of the other bands, so no split-off energy is given.", "Spins at the valence edge: the band's two branches lie 29 meV apart. The edge is a valley away from the k-points at which time reversal makes them meet, so it has no linear coefficient.", "Spins at the conduction edge: the band's two branches lie within 1 meV of each other. Near the zone-boundary point k = (0, 0, 1.5) they have no splitting that is linear in k, or one with a coefficient under 0.05 eV Å. The fit gives about 0.019, which is too small to be resolved here.", "The remaining notes are on the crystal's structure and ground state.", "Another structure of this formula, one built by analogy in space group Cmcm, lies 50 meV per atom below the crystal.", "In r²SCAN+rVV10, a gap as narrow as this crystal's is often half the real one, or less."]}, "run_times": {"this_property": ["r²SCAN single point, 2 runs (4 atoms): 7 s (100 k-points) and 12 s (400 k-points) on 4 vCPUs (Intel Xeon).", "r²SCAN single point with band energies, 3 runs (4 atoms, 256 k-points): from 10 s (bands at 16 k-points) to 16 s (bands at 155 k-points) on 4 vCPUs (Intel Xeon), summing to 37 s.", "r²SCAN+SOC single point with band energies (4 atoms, 196 k-points, with a search for the band edges over many further k-points): 9 s on 16 vCPUs (Intel Xeon).", "Together these used 6.1 vCPU-minutes."]}}